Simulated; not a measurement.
{"formula": "Ti6TaMo2", "space_group": "C2/m", "property": "optical response and colour of a metal", "method": {"name": "r²SCAN", "program": "dft", "known_error": "In our tests on 21 metals, its reflectance near 633 nm missed the measured one by 4 percentage points in the median, but by 19 to 28 in copper, TiN and AuAl₂, and in an earlier test by 38 in VN."}, "notes": ["The spectrum is that of independent particles, without local fields or spin–orbit coupling. The free electrons' damping isn't calculated, but taken as 0.1 eV. The transitions between bands are smeared by 0.1 eV, and their lifetimes, which would smooth peaks and dips, are left out.", "A reflectance is a flat surface's at normal incidence, and the colour is that of its mirror reflection in daylight. They and ε are means over polarisations. The film is free-standing and has that mean ε, and the sunlight is AM1.5G. The sphere is far smaller than the wavelength, and a value for a range is a mean over photon energy. The dip is the lowest clear local minimum from 390 to 750 nm, and its place is only rough.", "The lowest plasmon is taken as the first energy at which ε₁ rises through zero with an ε₂ under 2, or under 5 if that zero is sharp. The strongest peak of energy loss can lie far higher. Over 8 eV ε₁ often grazes zero, so the plasmon can be many eV wide, and another zero could have counted. Its energy hasn't been tested against measurement."], "values": {"unscreened_plasma_energy_of_free_electrons_eV": 3.62, "least_unscreened_plasma_energy_over_polarisations_eV": 2.59, "polarisation_of_plasmon_and_onset": "in the direction in which the crystal conducts best", "lowest_plasmon_eV": 14.45, "interband_onset_eV": null, "reflectance_percent": {"450 nm": 51, "550 nm": 53, "633 nm": 57, "650 nm": 57}, "permittivity_at_633_nm": {"ε1": -1.5, "ε2": 22}, "dip_in_reflectance": {"wavelength_nm": 400, "reflectance_percent": 50}, "interband_ε2": {"0.5 eV": 85, "0.75 eV": 57, "1 eV": 43, "1.25 eV": 34, "1.5 eV": 30, "2 eV": 22, "3 eV": 18, "5 eV": 10}, "plasmonic_quality_−ε1/ε2_at_633_nm": 0.07, "colour_CIELAB": {"L*": 78, "a*": 1, "b*": 3, "C*": 3}, "sunlight_absorbed_by_an_opaque_piece_percent": 39, "daylight_through_a_10_nm_film_percent": 22, "width_of_hyperbolic_range_eV": 0.0, "absorption_of_a_small_sphere_in_water_um2_per_um3": {"400 to 700 nm": 12, "700 to 1350 nm": 4.5}, "mean_interband_ε2_from_800_to_2500_nm": 46}, "structure": {"cell": {"a": 10.25, "b": 3.214, "c": 9.623, "beta": 107.46}, "sites": [["Ti", "4i", 0.0126, 0, 0.3353], ["Ti", "4i", 0.3153, 0, 0.4226], ["Ti", "4i", 0.3197, 0, 0.1211], ["Ta", "2a", 0, 0, 0], ["Mo", "4i", 0.3433, 0, 0.7827]], "relaxed_in": "r²SCAN", "starting_structure": "a calculated one from the Alexandria database"}, "ground_state": {"method": "r²SCAN", "program": "dft", "energy_above_hull_meV_per_atom": 22, "magnetic_order": "none"}, "notes_on_the_results": {"notes": ["The free electrons' plasma energy is 3.62 eV (4.7 along b, 3.2 at 34° from a and 2.6 at 17° from c). The plasmon is given for light polarised in the direction in which the crystal conducts best. That polarisation's ε₁ first rises through zero at 1.65 eV, but with an ε₂ of 23 that is too damped to count as a plasmon. The lowest zero that is sharp, or has little loss, is the plasmon at 14.45 eV.", "For light polarised in the direction in which the crystal conducts best, the ε₂ of the transitions between bands is already over 1 at 0.3 eV, the lowest energy that is looked at, so no onset is given. A clear window, in which it stays under 1 just above the plasmon, is looked for only where the plasmon lies under 5 eV.", "At 633 nm, by axis, ε is −4.1 + 22i at 6° from c, −1.4 + 22i nearly perpendicular to the bc plane and 0.82 + 23i along b. Depending on the polarisation, the reflectance runs from 55 to 59%, a contrast of 4 points.", "The absorption of a small sphere of it in water has no strong, clear peak between 0.5 and 5 eV, but rises to 40 μm² per μm³ by 5 eV. The sphere's plasmon needs ε₁ near −3.5 and a small ε₂.", "From 1.66 eV to 2.48 eV, ε₁ is negative for one polarisation and positive for another, and that is the widest of several such stretches. But to count as hyperbolic it has to be larger in size than ε₂ in both, and no such range is 0.05 eV wide. Within that stretch it comes nearest at 2.16 eV, where ε is −1.4 + 20i at 3° from c and 1.4 + 20i nearly perpendicular to the bc plane."]}, "run_times": {"this_property": ["r²SCAN single point with independent-particle optics (9 atoms, 432 k-points, 150 bands, k·p interpolation between the k-points): 3.6 min on 4 vCPUs (AMD EPYC)."]}}